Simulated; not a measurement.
{"formula": "SrCa3(CO3)4", "space_group": "R32", "property": "quasiparticle band gap", "method": {"name": "G₀W₀ from r²SCAN, without phonons or spin–orbit coupling, but for the values that name the coupling", "program": "dft", "known_error": "In our tests on 11 crystals to which it gave over 7 eV, G₀W₀ from r²SCAN missed the measured band gap by 0.45 eV on average and by up to 0.9, and was too wide in all five oxides and too narrow in three of four fluorides."}, "notes": ["For the gap with spin–orbit coupling, each band edge is moved as the coupling moves it in r²SCAN.", "Excitons absorb light below this gap: by some tens of meV in a covalent semiconductor, by up to several tenths of an eV in an oxide, and by 1 to 4 eV where molecular ions or separate groups, such as NO₂⁻ or VO₄³⁻, hold them.", "The DFT code gives the quasiparticle levels, and our own scripts extrapolate them in plane waves and k-points and interpolate them onto a denser mesh of k-points.", "Coordinates of k are in the reciprocal axes of the conventional cell."], "caution": "Some of these results are doubtful; see the notes after them.", "values": {"band_gap_eV": 8.28, "gap_type": "direct, or nearly so", "valence_top_at": "Γ", "conduction_bottom_at": "Γ", "least_direct_gap_eV": 8.28, "numerical_error_eV": 0.11, "quasiparticle_weight_at_valence_top": 0.8, "quasiparticle_weight_at_conduction_bottom": 0.87, "gap_between_the_same_states_in_r²SCAN_eV": 5.62, "gap_between_the_same_states_with_bare_exchange_eV": 15.5, "band_gap_with_spin_orbit_eV": 8.28, "least_direct_gap_with_spin_orbit_eV": 8.28}, "structure": {"cell": {"a": 10.159, "c": 8.736}, "sites": [["Sr", "3a", 0, 0, 0], ["Ca", "9d", 0.5324, 0, 0], ["C", "3b", 0, 0, 0.5], ["C", "9e", 0.466, 0, 0.5], ["O", "9e", 0.5929, 0, 0.5], ["O", "9e", 0.8735, 0, 0.5], ["O", "18f", 0.0072, 0.2064, 0.8262]], "relaxed_in": "r²SCAN", "starting_structure": "a calculated one from the Alexandria database"}, "ground_state": {"method": "r²SCAN", "program": "dft", "energy_above_hull_meV_per_atom": 19, "band_gap_eV": 5.55, "magnetic_order": "none"}, "notes_on_the_results": {"notes": ["Other k-points, in another valley or along a flat band, lie so near an edge in energy that whether the gap is direct is too close to tell. Taken at face value, the valence band is 0.05 eV lower at a point near k = (0, 0, 0.38) than at Γ.", "In r²SCAN the conduction-band bottom lies elsewhere, at a point near k = (0, 0, 0.54). G₀W₀ puts the band there 0.40 eV above its own bottom.", "On 32 k-points, with the screening and the empty bands cut off at 100 eV, G₀W₀'s gap is an unconverged 7.56 eV. Extrapolating the mesh, from 16 and 32 points, changes that by 0.00 eV. Extrapolating the basis, by runs with harder PAW files and cutoffs of up to 260 eV on a coarser mesh, and by a remainder that is fitted to higher cutoffs in small cells, changes it by +0.72 eV. The numerical error is about ±0.11 eV, mostly from the basis.", "Leaving out phonons usually makes so wide a gap wider than the real one, but G₀W₀ itself can fall short here, and the two errors then partly cancel: against measured gaps with the phonons' narrowing removed, G₀W₀ from r²SCAN was 0.3 eV too narrow in MgO and 0.9 in LiF.", "Spin–orbit coupling changes r²SCAN's gap by under 0.02 eV."]}, "run_times": {"this_property": ["G₀W₀@r²SCAN quasiparticle energies with their ground state, 4 runs (20 atoms): from 18 s (4 k-points, 655 bands, 100 eV screening cutoff) to 1.8 min (16 k-points, 655 bands, 100 eV screening cutoff) on 4 vCPUs (Intel Xeon), summing to 3.8 min.", "G₀W₀@r²SCAN quasiparticle energies with their ground state, 2 runs (20 atoms): 64 s (32 k-points, 655 bands, 100 eV screening cutoff) and 68 s (4 k-points, 2,542 bands, 260 eV screening cutoff) on 16 vCPUs (Intel Xeon).", "r²SCAN single point with band energies, 2 runs (20 atoms, 54 k-points): 24 s (bands at 3 k-points) and 26 s (bands at 6 k-points) on 4 vCPUs (Intel Xeon).", "r²SCAN+SOC single point with band energies (20 atoms, 54 k-points, with a search for the band edges over many further k-points): 32 s on 16 vCPUs (Intel Xeon).", "Together these used 62 vCPU-minutes."]}}